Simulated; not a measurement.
{"property": "core-level binding energies and their shifts (XPS)", "surface": "bare β-Si₃N₄(0001)", "species": "SiHCl3 (trichlorosilane), after a reaction on the surface. It is split into Cl2HSi (bonded to the surface's N and Si) and Cl (bonded to the surface's Si). Within the adsorbate 1 Si–Cl bond opened.", "structure_from": "r²SCAN+rVV10 in our DFT code relaxed it, after a search with a learned potential. That search was for the whole adsorbate and met this product on the way, so other products may lie lower, and the barrier to it wasn't calculated. In that functional it lies at -3.94 eV from the clean slab and the free adsorbate.", "series": ["Core levels of the products of the adsorption of the chlorosilanes on bare β-Si₃N₄(0001), changing the number of Cl", "Core levels of the products of the adsorption of SiHCl3 on β-Si₃N₄(0001), changing how the surface is ended"], "slab": "The slab was cut from the bulk crystal, with five atomic planes. Its lowest layers are held at the bulk's places, and their cut bonds are capped with H. Its top was annealed with the learned potential PET-MAD-S 1.6, and r²SCAN+rVV10 then chose among several forms. Here its cell has 46 Si, 60 N, 19 H and 3 Cl in all, on 1.50 nm², which makes 0.67 of the added species per nm². This is the cleaved face, whose threefold Si and twofold N atoms have states in the gap. The crystal's own narrow channels run straight through the slab, to its held back. The clean face is metastable, as a rearranged form of a slab of 123 atoms lies about 1.5 eV lower in r²SCAN+rVV10.", "definition": "A binding energy is the energy that takes one electron out of that atom's core shell, with the other electrons relaxed and the nuclei held, as in the main line of an X-ray photoelectron spectrum (XPS). It counts from the clean face's vacuum level, with the substrate's own lines held where they are on the clean face, as spectra are aligned in practice. A measured spectrum counts from the sample's Fermi level, and so lies several eV lower, so it's the distances between the lines here, the substrate's included, that compare with one. A shift is this line less the other, so that a positive one is a higher binding energy. Its initial-state part is the change in the depth of the shell's Kohn–Sham level without a hole, and its final-state part is the rest, which is negative where the hole is better screened. Satellites, multiplets and vibrations are left out.", "method": "Plane-wave PAW DFT in VASP 6.6.1, in r²SCAN, HSE06 and PBEsol, all on that one structure, with a cutoff of 450 eV, real-space projectors, Gaussian smearing of 0.05 eV, the Γ point, and the Coulomb kernel cut off across the vacuum. The PAW files are Si_GW, N_GW, H and Cl_GW. Each energy is the difference of two self-consistent total energies, with and without the hole (ΔSCF). The hole is spherical and has no spin, and the rest of the core is frozen. The runs have no spin. The electron leaves the slab. Our own classical correction turns the thin slab, with a hole in every cell, into a thick solid with one hole. It treats the hole as a charge in a layered dielectric (after Komsa and Pasquarello, Phys. Rev. Lett. 110, 095505, 2013), whose permittivity is the slab's own answer to a field in r²SCAN. With a hole the bands' fillings are held, with few or no empty bands, so VASP's warnings of too few bands and of their order are expected. The energy is minimised until a step gains under 3 meV, or for at most 16 steps (twice, if those still gain over 30), in PBEsol from the ground state's orbitals, and then in each other functional from the last one's. That aims at the state which grows out of the ground state, though where the hole pulls an empty level down, electrons can drift into it. Charges are Bader's, from critic2, and count the hole's own. They're only a rough guide to a shift, since a hole makes its atom's basin swell, and the border between two atoms of one element moves easily. So a species' gain of Bader electrons overstates what the hole draws from the slab, most of all where its atom is bonded to the surface. A bond here is a distance within about 0.4 Å of the sum of two covalent radii. For H that is 0.3 Å, so a line's fragment may be named without an H that bridges to the surface.", "scale": "The calculation gives only differences, so each functional is made to match one measured line of each element, which no shift depends on: Si 2p3/2 at 107.1 eV in SiH4 gas (our estimate from the 107.3 eV that Ozaki et al., 2016 give for Si 2p, which we take for the doublet's centre); Cl 2p3/2 at 207.39 eV in HCl gas (as given by Beach, 1985); N 1s at 405.52 eV in NH3 gas (as given by Jana and Herbert, 2023).", "known_errors": "Our lab check was on OH, water and small molecules on oxides, half of them on TiO₂. r²SCAN missed 14 measured shifts between two lines of one element in one sample by 0.30 eV on average, or 11% of their mean size (HSE06 by 0.31 eV and PBEsol by 0.29 eV), and by 1.1 at most, and had the right sign in 14 of the 14 of 0.2 eV or more. It missed 4 distances between lines of unlike elements by 0.34 eV on average, or 0.16% (HSE06 by 0.26 eV and PBEsol by 0.53 eV), and by 0.5 at most. That met our own marks. It had no case like this one, with such a species on this sort of substrate, so these values' errors may be larger. On the molecules by which we chose the PAW files, r²SCAN's shifts differed on average from those of all-electron PySCF, whose whole core relaxes, by 0.18 eV for Si (7%; 6 molecules; 0.11 eV in the final-state part alone), 0.09 eV for Cl (3%; 7 molecules; 0.03 eV in the final-state part alone) and 0.04 eV for N (1%; 8 molecules; 0.02 eV in the final-state part alone). In tests on a few insulators and semiconductors, a line moved by 0.03 eV on average and 0.16 at most with the holes twice as far apart, at the same coverage (21 holes, in PBEsol); by 0.03 eV on average and 0.10 at most with a thicker slab (9 holes, in PBEsol); by 0.01 eV on average and 0.08 at most with a finer k-mesh (15 holes, in PBEsol); by 0.03 eV on average and 0.13 at most with a cutoff of 600 eV and exact projectors (9 holes, in r²SCAN). Between our thin slabs of one compound, the distance of the substrate's own lines from each other varies by up to about 0.4 eV (0.7 in SrTiO₃). No shift of a surface species from a free molecule was checked against measurements, and such a one also has the error of the face's vacuum level. The lines are for this coverage, and include the field of the species in the other cells. In three PBEsol tests outside metals, a quarter of the coverage moved a line by 0.14 to 0.37 eV, or 14 to 27% of the species' change to the vacuum level. A line also depends on its structure: bonds 0.02 Å shorter moved one molecule's Hf 4f by 0.22 eV.", "substrate": {"about": "Its own lines are of a hole on one atom near the clean slab's middle, which is only 3 Å under its outermost atoms, moved by their initial-state shifts to the mean of that element's atoms there.", "binding_energy_eV": {"Si 2p3/2": {"r²SCAN": 106.81, "HSE06": 106.81, "PBEsol": 106.73}, "N 1s": {"r²SCAN": 402.64, "HSE06": 402.66, "PBEsol": 402.81}}, "standard_deviation_of_those_atoms'_levels_in_r²SCAN_eV": {"Si": 0.15, "N": 0.25}, "electronic_permittivity_in_the_slab's_middle_in_r²SCAN": 4.3, "change_of_the_vacuum_level_from_the_clean_face's_in_r²SCAN_eV": -0.26}, "lines": [{"line": "Si 2p3/2", "atom": "Si1", "which_is": "Si in Cl2HSi, bonded to H and 2 Cl, and to N of the surface", "atoms_like_it_with_itself": 1, "bond_lengths_ang": {"H": [1.45], "Cl": [2.02, 2.17], "surface N": [1.7]}, "height_over_the_clean_face's_outermost_heavy_atom_ang": 1.1, "binding_energy_eV": {"r²SCAN": 108.4, "HSE06": 108.49, "PBEsol": 108.23}, "shifts": [{"from": "the substrate's own line", "eV": {"r²SCAN": 1.59, "HSE06": 1.68, "PBEsol": 1.5}, "initial-state_part_in_r²SCAN_eV": 1.45, "final-state_part_in_r²SCAN_eV": 0.14}, {"from": "free SiHCl3's Si bonded to H and 3 Cl", "eV": {"r²SCAN": -1.14, "HSE06": -1.12, "PBEsol": -1.16}, "initial-state_part_in_r²SCAN_eV": 0.24, "final-state_part_in_r²SCAN_eV": -1.38}], "in_r²SCAN": {"bader_charge_without_and_with_the_hole_e": [2.83, 2.25], "species'_gain_of_bader_electrons_with_the_hole": 0.46, "correction_for_the_hole's_images_already_included_eV": 2.06}}, {"line": "Cl 2p3/2", "atom": "Cl2", "which_is": "Cl, bonded to Si of the surface", "atoms_like_it_with_itself": 1, "bond_lengths_ang": {"surface Si": [2.02]}, "height_over_the_clean_face's_outermost_heavy_atom_ang": 1.5, "binding_energy_eV": {"r²SCAN": 205.05, "HSE06": 205.02, "PBEsol": 205.07}, "shifts": [{"from": "free SiHCl3's Cl bonded to Si", "eV": {"r²SCAN": -1.55, "HSE06": -1.58, "PBEsol": -1.52}, "initial-state_part_in_r²SCAN_eV": -0.22, "final-state_part_in_r²SCAN_eV": -1.33}], "in_r²SCAN": {"bader_charge_without_and_with_the_hole_e": [-0.74, 0.01], "species'_gain_of_bader_electrons_with_the_hole": 0.21, "correction_for_the_hole's_images_already_included_eV": 2.05}}, {"line": "Cl 2p3/2", "atom": "Cl3", "which_is": "Cl in Cl2HSi, bonded to Si, and to Si of the surface", "atoms_like_it_with_itself": 1, "bond_lengths_ang": {"Si": [2.17], "surface Si": [2.32]}, "height_over_the_clean_face's_outermost_heavy_atom_ang": 1.7, "binding_energy_eV": {"r²SCAN": 206.51, "HSE06": 206.49, "PBEsol": 206.42}, "shifts": [{"from": "free SiHCl3's Cl bonded to Si", "eV": {"r²SCAN": -0.09, "HSE06": -0.1, "PBEsol": -0.17}, "initial-state_part_in_r²SCAN_eV": 1.61, "final-state_part_in_r²SCAN_eV": -1.7}], "in_r²SCAN": {"bader_charge_without_and_with_the_hole_e": [-0.75, -0.05], "species'_gain_of_bader_electrons_with_the_hole": 0.24, "correction_for_the_hole's_images_already_included_eV": 2.06}}, {"line": "Cl 2p3/2", "atom": "Cl4", "which_is": "Cl in Cl2HSi, bonded to Si", "atoms_like_it_with_itself": 1, "bond_lengths_ang": {"Si": [2.02]}, "height_over_the_clean_face's_outermost_heavy_atom_ang": 2.8, "binding_energy_eV": {"r²SCAN": 206.05, "HSE06": 206.04, "PBEsol": 205.99}, "shifts": [{"from": "free SiHCl3's Cl bonded to Si", "eV": {"r²SCAN": -0.55, "HSE06": -0.55, "PBEsol": -0.6}, "initial-state_part_in_r²SCAN_eV": 0.69, "final-state_part_in_r²SCAN_eV": -1.24}], "in_r²SCAN": {"bader_charge_without_and_with_the_hole_e": [-0.73, 0.03], "species'_gain_of_bader_electrons_with_the_hole": 0.21, "correction_for_the_hole's_images_already_included_eV": 2.21}}, {"line": "Si 2p3/2", "atom": "Si5", "which_is": "surface Si bonded to 3 N, and to Cl of the species", "atoms_like_it_with_itself": 1, "bond_lengths_ang": {"N": [1.61, 1.74, 1.77], "species Cl": [2.32]}, "height_over_the_clean_face's_outermost_heavy_atom_ang": -0.3, "binding_energy_eV": {"r²SCAN": 107.32, "HSE06": 107.4, "PBEsol": 107.2}, "shifts": [{"from": "the substrate's own line", "eV": {"r²SCAN": 0.51, "HSE06": 0.59, "PBEsol": 0.48}, "initial-state_part_in_r²SCAN_eV": 0.56, "final-state_part_in_r²SCAN_eV": -0.05}], "in_r²SCAN": {"bader_charge_without_and_with_the_hole_e": [2.97, 2.74], "correction_for_the_hole's_images_already_included_eV": 1.87}}, {"line": "Si 2p3/2", "atom": "Si6", "which_is": "surface Si bonded to 3 N, and to Cl of the species", "atoms_like_it_with_itself": 1, "bond_lengths_ang": {"N": [1.73, 1.75, 1.77], "species Cl": [2.02]}, "height_over_the_clean_face's_outermost_heavy_atom_ang": -0.2, "binding_energy_eV": {"r²SCAN": 107.95, "HSE06": 107.98, "PBEsol": 107.8}, "shifts": [{"from": "the substrate's own line", "eV": {"r²SCAN": 1.14, "HSE06": 1.17, "PBEsol": 1.07}, "initial-state_part_in_r²SCAN_eV": 1.11, "final-state_part_in_r²SCAN_eV": 0.03}], "in_r²SCAN": {"bader_charge_without_and_with_the_hole_e": [3.04, 2.85], "correction_for_the_hole's_images_already_included_eV": 1.92}}, {"line": "N 1s", "atom": "N7", "which_is": "surface N bonded to 2 Si, and to Si of the species", "atoms_like_it_with_itself": 1, "bond_lengths_ang": {"Si": [1.75, 1.77], "species Si": [1.7]}, "height_over_the_clean_face's_outermost_heavy_atom_ang": -0.2, "binding_energy_eV": {"r²SCAN": 403.66, "HSE06": 403.7, "PBEsol": 403.77}, "shifts": [{"from": "the substrate's own line", "eV": {"r²SCAN": 1.02, "HSE06": 1.04, "PBEsol": 0.95}, "initial-state_part_in_r²SCAN_eV": 0.94, "final-state_part_in_r²SCAN_eV": 0.08}], "in_r²SCAN": {"bader_charge_without_and_with_the_hole_e": [-2.29, -1.72], "correction_for_the_hole's_images_already_included_eV": 1.94}}], "agreement_of_the_functionals": {"shifts_whose_sign_they_agree_on": 7, "shifts_whose_sign_they_disagree_on": 0, "other_shifts_within_0.1_eV_of_zero_in_one_or_more": 1, "their_mean_span": "0.09 eV, or 9% of the shifts' mean size"}, "clean_face's_top_atoms'_binding_energies_in_r²SCAN_eV": ["N bonded to 3 Si, 0.0 Å deep: 404.16", "Si bonded to 3 N, 0.5 Å deep: 107.24", "N bonded to 2 Si, 0.2 Å deep: 401.74", "Si bonded to 4 N, 1.6 Å deep: 106.64", "N bonded to 3 Si, 1.7 Å deep: 402.12", "N bonded to 3 Si, 1.7 Å deep: 402.98"], "structure": {"about": "In Å, with z along the outward normal. The atoms with lines are numbered, and the rest of the species and the slab's nearest atoms follow.", "cell_ang": [[13.158, 0.0, 0.0], [-6.579, 11.395, 0.0], [0.0, 0.0, 21.0]], "atoms": ["Si1 0.00 0.00 0.00", "Cl2 -0.11 3.54 0.39", "Cl3 2.09 0.21 0.56", "Cl4 -1.09 0.57 1.61", "Si5 3.23 0.19 -1.45", "Si6 -0.72 2.65 -1.32", "N7 -0.12 1.01 -1.37", "H -0.14 -1.43 -0.17", "N 4.12 1.52 -1.38", "N -0.23 3.44 -2.78", "N 2.15 0.06 -2.81", "Si 0.42 0.22 -2.85", "N -2.47 2.47 -1.19", "N 4.13 -1.31 -1.17", "N 1.70 -2.74 -1.38", "N -0.27 -1.34 -2.82", "N -2.46 -2.29 -1.37", "Si 4.62 2.27 -2.77", "Si 3.10 0.09 -4.30", "Si -3.28 3.93 -1.62", "N -0.01 1.09 -4.29", "Si 3.28 -2.74 -1.62", "Si -0.71 2.68 -4.29", "N 1.77 4.99 -1.42", "Si 5.80 -1.34 -1.63", "N -2.61 0.12 -2.87", "Si 0.77 -2.73 -2.79", "Si 0.78 4.89 -2.77", "Si -3.33 1.06 -1.65", "N -2.48 5.29 -1.38", "Si -2.00 -1.52 -2.79", "N 4.09 1.50 -4.29"]}, "run_times": ["the ground state of a slab in VASP, in PBEsol and then r²SCAN and then HSE06, with its answer to a field (128 atoms): 1,179 s on 16 vCPUs (AMD EPYC).", "a core hole of a slab in VASP, in PBEsol and then r²SCAN and then HSE06, 7 runs (128 atoms): 627 to 1,321 s each on 16 vCPUs (AMD EPYC, Intel Xeon)."]}